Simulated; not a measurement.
{"series": "Core levels after a step on α-cristobalite SiO₂(101) with 4.9 single silanols per nm²: a precursor of Si binds at O–H and loses Cl as HCl", "what_changes": "the rest of the precursor", "about": "These values are gathered from the members' own records, and the series may have further members that aren't given here. A pair of members is compared in the methods that have both. The methods disagree on it if two put it in opposite orders, each by more than any stated margin, and it's otherwise too close to tell if one is within that margin. Signs are counted likewise. A percentage is null where the mean size is within the margin. Agreement between methods doesn't show that they're right.", "quantities": [{"quantity": "Si 2p3/2 binding energy from the clean face's vacuum level, in eV", "methods_and_checks": ["Plane-wave PAW DFT in VASP 6.6.1, as the difference of total energies with and without a core hole, corrected on a surface for the hole's periodic images. Each functional takes the same structure, which r²SCAN+rVV10 in our DFT code relaxed, mostly from a learned potential's proposal. Each element's binding energies are tied to one measured line, so the functionals' agreement on their size shows little, and it's their changes between members that test them. The runs have a frozen core, and on our test molecules r²SCAN's 2p shifts of Al, Si, P and S were on average 6 to 7% larger than all-electron PySCF's, by up to 0.6 eV, and some metals' were off by as large a share or more. A small shift whose initial- and final-state parts nearly cancel can be off by a larger one. A member with unlike atoms of an element gives the sort that its note names. Unless the quantity names an element, that atom can be of another element from one member to the next, as the one that binds comes first. Outside metals each face has its own zero, its vacuum level, so a change of binding energy between faces includes that of their potentials, and spectra wouldn't show it as it stands. Members can differ in their site and coverage, and their own records have the known errors."], "members": [{"member": "Si(nPr)Cl₃", "note": "2p3/2 of Si in C3H7Cl2Si, bonded to C and 2 Cl, and to O of the surface; its sort is unchecked against measurements", "r²SCAN": 108.5, "HSE06": 108.57, "PBEsol": 108.32}, {"member": "SiHCl₃", "note": "2p3/2 of Si in Cl2HSi, bonded to H and 2 Cl, and to O of the surface; its sort is unchecked against measurements", "r²SCAN": 109.32, "HSE06": 109.38, "PBEsol": 109.12}, {"member": "SiMe₃Cl", "note": "2p3/2 of Si in C3H9Si, bonded to 3 C, and to O of the surface; its sort is unchecked against measurements", "r²SCAN": 106.42, "HSE06": 106.45, "PBEsol": 106.36}, {"member": "Si₂Cl₆", "note": "2p3/2 of Si in Cl5Si2, bonded to 2 Cl and Si, and to O of the surface; its own record has a doubt; its sort is unchecked against measurements", "r²SCAN": 108.66, "HSE06": 108.77, "PBEsol": 108.49}], "agreement": {"margin": 0.1, "all methods": {"on_each_member's_sign": {"agree": 4, "disagree": 0}, "on_each_pair's_order": {"agree": 6, "disagree": 0}}, "HSE06 against r²SCAN": {"on_each_member's_sign": {"agree": 4, "disagree": 0}, "on_each_pair's_order": {"agree": 6, "disagree": 0}, "mean_difference": 0.0675, "mean_absolute_difference_as_percent_of_the_mean_size": 0.1, "mean_absolute_difference_in_changes_between_members_as_percent_of_their_mean_size": 2.8}, "PBEsol against r²SCAN": {"on_each_member's_sign": {"agree": 4, "disagree": 0}, "on_each_pair's_order": {"agree": 6, "disagree": 0}, "mean_difference": -0.152, "mean_absolute_difference_as_percent_of_the_mean_size": 0.1, "mean_absolute_difference_in_changes_between_members_as_percent_of_their_mean_size": 4.9}}}, {"quantity": "Cl 2p3/2 binding energy from the clean face's vacuum level, in eV", "methods_and_checks": ["Plane-wave PAW DFT in VASP 6.6.1, as the difference of total energies with and without a core hole, corrected on a surface for the hole's periodic images. Each functional takes the same structure, which r²SCAN+rVV10 in our DFT code relaxed, mostly from a learned potential's proposal. Each element's binding energies are tied to one measured line, so the functionals' agreement on their size shows little, and it's their changes between members that test them. The runs have a frozen core, and on our test molecules r²SCAN's 2p shifts of Al, Si, P and S were on average 6 to 7% larger than all-electron PySCF's, by up to 0.6 eV, and some metals' were off by as large a share or more. A small shift whose initial- and final-state parts nearly cancel can be off by a larger one. A member with unlike atoms of an element gives the sort that its note names. Unless the quantity names an element, that atom can be of another element from one member to the next, as the one that binds comes first. Outside metals each face has its own zero, its vacuum level, so a change of binding energy between faces includes that of their potentials, and spectra wouldn't show it as it stands. Members can differ in their site and coverage, and their own records have the known errors."], "members": [{"member": "Si(nPr)Cl₃", "note": "2p3/2 of Cl in C3H7Cl2Si, bonded to Si; its sort is unchecked against measurements", "r²SCAN": 205.76, "HSE06": 205.76, "PBEsol": 205.73}, {"member": "SiHCl₃", "note": "2p3/2 of Cl in Cl2HSi, bonded to Si; its sort is unchecked against measurements", "r²SCAN": 206.47, "HSE06": 206.47, "PBEsol": 206.42}, {"member": "Si₂Cl₆", "note": "2p3/2 of Cl in Cl5Si2, bonded to Si; its own record has a doubt; its sort is unchecked against measurements", "r²SCAN": 206.04, "HSE06": 206.04, "PBEsol": 205.97}], "agreement": {"margin": 0.1, "all methods": {"on_each_member's_sign": {"agree": 3, "disagree": 0}, "on_each_pair's_order": {"agree": 3, "disagree": 0}}, "HSE06 against r²SCAN": {"on_each_member's_sign": {"agree": 3, "disagree": 0}, "on_each_pair's_order": {"agree": 3, "disagree": 0}, "mean_difference": 0.0, "mean_absolute_difference_as_percent_of_the_mean_size": 0.0, "mean_absolute_difference_in_changes_between_members_as_percent_of_their_mean_size": 0.0}, "PBEsol against r²SCAN": {"on_each_member's_sign": {"agree": 3, "disagree": 0}, "on_each_pair's_order": {"agree": 3, "disagree": 0}, "mean_difference": -0.05, "mean_absolute_difference_as_percent_of_the_mean_size": 0.0, "mean_absolute_difference_in_changes_between_members_as_percent_of_their_mean_size": 5.6}}}, {"quantity": "C 1s binding energy from the clean face's vacuum level, in eV", "methods_and_checks": ["Plane-wave PAW DFT in VASP 6.6.1, as the difference of total energies with and without a core hole, corrected on a surface for the hole's periodic images. Each functional takes the same structure, which r²SCAN+rVV10 in our DFT code relaxed, mostly from a learned potential's proposal. Each element's binding energies are tied to one measured line, so the functionals' agreement on their size shows little, and it's their changes between members that test them. The runs have a frozen core, and on our test molecules r²SCAN's 2p shifts of Al, Si, P and S were on average 6 to 7% larger than all-electron PySCF's, by up to 0.6 eV, and some metals' were off by as large a share or more. A small shift whose initial- and final-state parts nearly cancel can be off by a larger one. A member with unlike atoms of an element gives the sort that its note names. Unless the quantity names an element, that atom can be of another element from one member to the next, as the one that binds comes first. Outside metals each face has its own zero, its vacuum level, so a change of binding energy between faces includes that of their potentials, and spectra wouldn't show it as it stands. Members can differ in their site and coverage, and their own records have the known errors."], "members": [{"member": "Si(nPr)Cl₃", "note": "1s of C in C3H7Cl2Si, bonded to 2 H, C and Si; its sort is unchecked against measurements", "r²SCAN": 290.18, "HSE06": 290.24, "PBEsol": 290.25}, {"member": "SiMe₃Cl", "note": "1s of C in C3H9Si, bonded to 3 H and Si; its sort is unchecked against measurements", "r²SCAN": 289.59, "HSE06": 289.61, "PBEsol": 289.6}], "agreement": {"margin": 0.1, "all methods": {"on_each_member's_sign": {"agree": 2, "disagree": 0}, "on_each_pair's_order": {"agree": 1, "disagree": 0}}, "HSE06 against r²SCAN": {"on_each_member's_sign": {"agree": 2, "disagree": 0}, "on_each_pair's_order": {"agree": 1, "disagree": 0}, "mean_difference": 0.04, "mean_absolute_difference_as_percent_of_the_mean_size": 0.0, "mean_absolute_difference_in_changes_between_members_as_percent_of_their_mean_size": 6.8}, "PBEsol against r²SCAN": {"on_each_member's_sign": {"agree": 2, "disagree": 0}, "on_each_pair's_order": {"agree": 1, "disagree": 0}, "mean_difference": 0.04, "mean_absolute_difference_as_percent_of_the_mean_size": 0.0, "mean_absolute_difference_in_changes_between_members_as_percent_of_their_mean_size": 10.2}}}, {"quantity": "shift from the substrate's own line, of a surface atom that the species has changed, in eV", "methods_and_checks": ["Plane-wave PAW DFT in VASP 6.6.1, as the difference of total energies with and without a core hole, corrected on a surface for the hole's periodic images. Each functional takes the same structure, which r²SCAN+rVV10 in our DFT code relaxed, mostly from a learned potential's proposal. Each element's binding energies are tied to one measured line, so the functionals' agreement on their size shows little, and it's their changes between members that test them. The runs have a frozen core, and on our test molecules r²SCAN's 2p shifts of Al, Si, P and S were on average 6 to 7% larger than all-electron PySCF's, by up to 0.6 eV, and some metals' were off by as large a share or more. A small shift whose initial- and final-state parts nearly cancel can be off by a larger one. A member with unlike atoms of an element gives the sort that its note names. Unless the quantity names an element, that atom can be of another element from one member to the next, as the one that binds comes first. Outside metals each face has its own zero, its vacuum level, so a change of binding energy between faces includes that of their potentials, and spectra wouldn't show it as it stands. Members can differ in their site and coverage, and their own records have the known errors."], "members": [{"member": "Si(nPr)Cl₃", "note": "1s of surface O bonded to Si, and to Si of the species; its sort is unchecked against measurements", "r²SCAN": 0.2, "HSE06": 0.19, "PBEsol": 0.2}, {"member": "SiHCl₃", "note": "1s of surface O bonded to Si, and to Si of the species; its sort is unchecked against measurements", "r²SCAN": 0.66, "HSE06": 0.64, "PBEsol": 0.67}, {"member": "SiMe₃Cl", "note": "1s of surface O bonded to Si, and to Si of the species; its sort is unchecked against measurements", "r²SCAN": -0.56, "HSE06": -0.59, "PBEsol": -0.54}, {"member": "Si₂Cl₆", "note": "1s of surface O bonded to Si, and to Si of the species; its own record has a doubt; its sort is unchecked against measurements", "r²SCAN": 0.25, "HSE06": 0.25, "PBEsol": 0.26}], "agreement": {"margin": 0.1, "all methods": {"on_each_member's_sign": {"agree": 4, "disagree": 0}, "on_each_pair's_order": {"agree": 5, "disagree": 0, "too_close_to_tell": 1}}, "HSE06 against r²SCAN": {"on_each_member's_sign": {"agree": 4, "disagree": 0}, "on_each_pair's_order": {"agree": 5, "disagree": 0, "too_close_to_tell": 1}, "mean_difference": -0.015, "mean_absolute_difference_as_percent_of_the_mean_size": 3.6, "mean_absolute_difference_in_changes_between_members_as_percent_of_their_mean_size": 2.7}, "PBEsol against r²SCAN": {"on_each_member's_sign": {"agree": 4, "disagree": 0}, "on_each_pair's_order": {"agree": 5, "disagree": 0, "too_close_to_tell": 1}, "mean_difference": 0.01, "mean_absolute_difference_as_percent_of_the_mean_size": 2.4, "mean_absolute_difference_in_changes_between_members_as_percent_of_their_mean_size": 1.6}}}]}